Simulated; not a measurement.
{"formula": "Sc4ZrCo5", "space_group": "P4/mmm", "property": "plasma frequency and Fermi velocity", "method": {"name": "r²SCAN", "program": "The DFT code and BoltzTraP2 26.3.1", "known_error": "In our tests on 28 metals, its plasma frequencies missed the measured ones by 13% in the median and were mostly too high, most of all in the magnets Fe and FeSn, at 1.7 and 2.6 times the measured."}, "notes": ["BoltzTraP2 interpolated the bands from 144 irreducible k-points. The sums over the Fermi surface are at 300 K, without spin–orbit coupling. The plasma frequency is Drude's, unscreened. All electrons are taken to have one mean free path λ, which isn't calculated. Correlations that make electrons heavier are left out.", "These are the figures of the magnetic order that is given, and can change much with that order.", "The remaining notes are on the crystal's structure and ground state.", "r²SCAN puts the magnetic metals Cr, Fe and Co too low in energy beside many of their compounds, so one that has been made can seem unstable, most of all where that element is among its competing phases.", "r²SCAN can give a metal moments that are too large, or that the real one lacks, and can choose the wrong order."], "values": {"plasma_frequency_eV": 4.19, "rms_fermi_velocity_1e5_m_per_s": 5.43, "resistivity_times_mean_free_path_1e-16_ohm_m2": 16.1, "lowest_plasma_frequency_eV": 3.79, "highest_plasma_frequency_eV": 4.38, "resistivity_times_mean_free_path_along_best_axis_1e-16_ohm_m2": 14.7, "resistivity_times_mean_free_path_along_worst_axis_1e-16_ohm_m2": 20.1, "spin_polarisation_of_current_percent": 47}, "structure": {"cell": {"a": 3.157, "c": 15.773}, "sites": [["Sc", "2g", 0, 0, 0.2032], ["Sc", "2g", 0, 0, 0.401], ["Zr", "1a", 0, 0, 0], ["Co", "1d", 0.5, 0.5, 0.5], ["Co", "2h", 0.5, 0.5, 0.0976], ["Co", "2h", 0.5, 0.5, 0.3002]], "relaxed_in": "r²SCAN", "starting_structure": "a calculated one from the Alexandria database"}, "ground_state": {"method": "r²SCAN", "program": "dft", "energy_above_hull_meV_per_atom": 9, "magnetic_order": "ferromagnetic"}, "notes_on_the_results": {"notes": ["The plasma frequency is 4.38 eV in the ab plane and 3.79 along c, with a root mean square of 4.19.", "The resistivity times λ is 14.7 × 10⁻¹⁶ Ω m² in the ab plane and 20.1 along c, with a harmonic mean of 16.1.", "The mean plasma frequency is 3.60 eV for the majority spin and 2.15 eV for the minority spin, which add in squares. In these sums the two spins have 0.23 and 0.12 states per eV and atom, with root-mean-square velocities of 5.77 and 4.74 × 10⁵ m/s. With one relaxation time, the current's spin polarisation is 47%, in favour of the majority spin."]}, "run_times": {"this_property": ["r²SCAN single point with band energies, 3 runs (10 atoms, 576 k-points, spin-polarised): from 17 s (bands at 63 k-points) to 44 s (bands at 320 k-points) on 16 vCPUs (AMD EPYC), summing to 85 s.", "BoltzTraP2, band interpolation and Boltzmann transport, 2 runs (10 atoms, 15 bands): 12 s (63 irreducible k-points) and 13 s (144 irreducible k-points) on 4 vCPUs (Intel Xeon).", "Together these used 24 vCPU-minutes."]}}